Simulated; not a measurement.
{"formula": "Ba2Si5N8", "space_group": "Pmn2_1", "property": "relaxed structure and formation energy", "method": {"name": "r²SCAN", "program": "dft", "known_error": "On compounds other than oxides and halides in our tests, it missed measured formation enthalpies by 0.06 eV per atom and volumes by 1.6% on average. Its competing phases and elements may have used any of our builds. Put on one zero, their energies agreed within 0.13 meV per atom in nine of ten, but about one magnetic run in fifty ended in another state."}, "notes": ["A learned potential took the relaxation's first steps, and DFT finished it. No distortion of lower symmetry was looked for, except any that an order of spins or orbitals brings, so the crystal may be unstable against one.", "The hull is built from a list of measured and predicted phases of these elements, in the same method. Most of those were relaxed by a learned potential and then loosely by DFT, which in a few left the potential's cell as it was.", "A label such as Ba1 counts that element's sites, in the structure's order.", "The formation energy is relative to bcc Ba, diamond Si and N₂ molecules.", "Our list of phases has no other structure of this formula, so none was compared.", "The gap in r²SCAN is typically 20 to 30% too narrow, by our tests."], "structure": {"cell": {"a": 5.784, "b": 6.968, "c": 9.387}, "sites": [["Ba", "2a", 0, 0.1201, 0], ["Ba", "2a", 0, 0.1442, 0.3676], ["Si", "2a", 0, 0.5804, 0.9072], ["Si", "2a", 0, 0.6001, 0.4712], ["Si", "2a", 0, 0.9475, 0.6903], ["Si", "4b", 0.2493, 0.6639, 0.1887], ["N", "2a", 0, 0.4235, 0.6031], ["N", "2a", 0, 0.5818, 0.0973], ["N", "2a", 0, 0.8014, 0.8386], ["N", "2a", 0, 0.8242, 0.5327], ["N", "4b", 0.2383, 0.0947, 0.6982], ["N", "4b", 0.2469, 0.554, 0.3611]], "relaxed_in": "r²SCAN", "before_relaxation": {"source": "a calculated one from the Materials Project", "space_group": "Pmn2_1", "cell": {"a": 5.793, "b": 6.983, "c": 9.397}, "sites": [["Ba", "2a", 0, 0.1214, 0], ["Ba", "2a", 0, 0.1455, 0.3681], ["Si", "2a", 0, 0.5805, 0.9073], ["Si", "2a", 0, 0.6002, 0.4716], ["Si", "2a", 0, 0.9476, 0.6904], ["Si", "4b", 0.2494, 0.6638, 0.1889], ["N", "2a", 0, 0.4241, 0.6036], ["N", "2a", 0, 0.5821, 0.0975], ["N", "2a", 0, 0.8007, 0.8381], ["N", "2a", 0, 0.8235, 0.5334], ["N", "4b", 0.2373, 0.0954, 0.6982], ["N", "4b", 0.2468, 0.5539, 0.3613]]}}, "values": {"formation_energy_eV_per_atom": -1.373, "energy_above_hull_meV_per_atom": 0, "cohesive_energy_eV_per_atom": 5.75, "band_gap_eV": 3.34, "gap_is_direct": true, "least_direct_gap_eV": 3.34, "density_g_per_cm3": 4.63, "volume_Å3_per_atom": 12.61, "magnetic_order": "none", "dimensions_of_bonding": 3, "is_polar": true, "nearest_neighbours_Å": {"Si–N": 1.66, "Ba–N": 2.69}, "neighbours": {"Ba1": "10 N at 2.69 to 3.34 Å and 2 Si at 3.15 and 3.32 Å [1 more N at 3.86 Å]", "Ba2": "8 N at 2.72 to 3.19 Å [2 more N at 3.41 Å]", "Si1, Si2 and Si4": "4 N at 1.66 to 1.79 Å [SiN₄ tetrahedron, angles 104 to 115°]", "Si3": "4 N (1 at 1.71, 2 at 1.72 and 1 at 1.73 Å) [SiN₄ tetrahedron, angles 107 to 114°]", "N1": "3 Si (1 at 1.75 and 2 at 1.77 Å) and 1 Ba at 2.95 Å", "N2": "3 Si (2 at 1.77 and 1 at 1.78 Å) and 1 Ba at 3.34 Å", "N3, N4 and N5": "2 Si at 1.66 to 1.73 Å (129 to 149° apart) and 3 Ba at 2.69 to 3.16 Å", "N6": "3 Si at 1.79 Å and 2 Ba at 3.00 and 3.19 Å"}, "shortest_distances_of_other_pairs_Å": {"Si–Si": 2.88, "Ba–Ba": 3.45}, "lowest_mixture_of_other_formulas": [{"formula": "BaSi7N10", "space_group": "Pc", "share_of_atoms": 0.6, "formation_energy_eV_per_atom": -1.343, "structure_is_from": "the Materials Project"}, {"formula": "BaSiN2", "space_group": "Cmce", "share_of_atoms": 0.4, "formation_energy_eV_per_atom": -1.372, "structure_is_from": "the Materials Project"}], "energy_above_that_mixture_meV_per_atom": -18}, "measured": ["The measured optical gap is 4.43 eV, at an unstated temperature, by diffuse reflection, on a powder, taken here to be of the form with space group Pmn2_1 (Van den Eeckhout et al., Materials, 2011).", "Measured: optical gap 4.0 eV (reflection spectrum).", "Measured: optical gap 4.0 eV (approximate, reflection spectra).", "Measured: optical gap 3.98 eV (approximate)."], "notes_on_the_results": {"notes": ["Through its 10 N, Ba1 shares faces with 2 Ba and 2 Si, edges with 1 Ba and 6 Si, and corners with 8 Ba and 5 Si. Through its 8 N, Ba2 shares faces with 2 Ba and 1 Si, edges with 1 Ba and 4 Si, and corners with 4 Ba and 8 Si. Through their 4 N, Si1 and Si2 each share a face with 1 Ba, edges with 2 Ba, and corners with 1 Ba and 7 Si (Si–N–Si 116 to 149°). Through its 4 N, Si3 shares a face with 1 Ba, edges with 4 Ba, and corners with 1 Ba and 4 Si (Si–N–Si 129 to 149°). Through its 4 N, Si4 shares an edge with 1 Ba, and corners with 5 Ba and 7 Si (Si–N–Si 109 to 129°).", "The relaxed crystal is itself among the listed phases, one from the Materials Project, and the Materials Project or the COD lists a sample in its space group.", "No moments survive from a start with parallel spins.", "The band gap is direct, at Γ."]}, "run_times": {"relaxation_and_ground_state": ["r²SCAN single point, 2 runs (30 atoms): 21 s (24 k-points, spin-polarised) and 59 s (96 k-points) on 4 vCPUs.", "r²SCAN relaxation (30 atoms, 24 k-points, 5 steps): 26 s on 4 vCPUs (Intel Xeon 6975P-C).", "r²SCAN single point with band energies, 2 runs (30 atoms, 24 k-points): 13 s (bands at 19 k-points) and 20 s (bands at 52 k-points) on 16 vCPUs (AMD EPYC).", "r²SCAN single point with band energies (30 atoms, 24 k-points, bands at 10 k-points): 23 s on 4 vCPUs (AMD EPYC).", "Together these used 17 vCPU-minutes."]}}